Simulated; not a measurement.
{"formula": "La3P", "space_group": "Pnma", "property": "optical response and colour of a metal", "method": {"name": "r²SCAN+rVV10", "program": "dft", "known_error": "In our tests on 21 metals, its reflectance near 633 nm missed the measured one by 4 percentage points in the median, but by 19 to 28 in copper, TiN and AuAl₂, and in an earlier test by 38 in VN."}, "notes": ["The spectrum is that of independent particles, without local fields or spin–orbit coupling. The free electrons' damping isn't calculated, but taken as 0.1 eV. The transitions between bands are smeared by 0.1 eV, and their lifetimes, which would smooth peaks and dips, are left out.", "A reflectance is a flat surface's at normal incidence, and the colour is that of its mirror reflection in daylight. They and ε are means over polarisations. The film is free-standing and has that mean ε, and the sunlight is AM1.5G. The sphere is far smaller than the wavelength, and a value for a range is a mean over photon energy.", "r²SCAN+rVV10 misplaces the f levels of La, so the transitions from or to them are unreliable.", "The lowest plasmon is taken as the first energy at which ε₁ rises through zero with an ε₂ under 2, or under 5 if that zero is sharp. The strongest peak of energy loss can lie far higher. Over 8 eV ε₁ often grazes zero, so the plasmon can be many eV wide, and another zero could have counted. Its energy hasn't been tested against measurement."], "structure": {"cell": {"a": 7.754, "b": 9.67, "c": 6.25}, "sites": [["La", "4c", 0.032, 0.25, 0.131], ["La", "8d", 0.1886, 0.0433, 0.6208], ["P", "4c", 0.3892, 0.25, 0.9044]], "relaxed_in": "r²SCAN+rVV10", "starting_structure": "a calculated one from the Alexandria database"}, "values": {"unscreened_plasma_energy_of_free_electrons_eV": 1.93, "polarisation_of_plasmon_and_onset": "none, as they are those of the mean ε", "lowest_plasmon_eV": 11.08, "interband_onset_eV": null, "reflectance_percent": {"450 nm": 47, "550 nm": 60, "633 nm": 64, "650 nm": 63}, "permittivity_at_633_nm": {"ε1": -8.6, "ε2": 18}, "interband_ε2": {"0.5 eV": 96, "0.75 eV": 56, "1 eV": 53, "1.25 eV": 34, "1.5 eV": 28, "2 eV": 17, "3 eV": 8.7, "5 eV": 6.5}, "plasmonic_quality_−ε1/ε2_at_633_nm": 0.48, "colour_CIELAB": {"L*": 82, "a*": 0, "b*": 12, "C*": 12}, "sunlight_absorbed_by_an_opaque_piece_percent": 38, "daylight_through_a_10_nm_film_percent": 31, "width_of_hyperbolic_range_eV": 0.0, "absorption_of_a_small_sphere_in_water_um2_per_um3": {"400 to 700 nm": 23, "700 to 1350 nm": 4.5}, "mean_interband_ε2_from_800_to_2500_nm": 50}, "ground_state": {"method": "r²SCAN+rVV10", "program": "dft", "energy_above_hull_meV_per_atom": 31, "magnetic_order": "none"}, "notes_on_the_results": {"notes": ["The free electrons' plasma energy is 1.93 eV (1.9 along a, 1.9 along b and 2.0 along c). The mean ε₁ first rises through zero at 0.30 eV, but with an ε₂ of 154 that is too damped to count as a plasmon. The lowest zero that is sharp, or has little loss, is the plasmon at 11.08 eV.", "The mean ε₂ of the transitions between bands is already over 1 at 0.3 eV, the lowest energy that is looked at, so no onset is given. A clear window, in which it stays under 1 just above the plasmon, is looked for only where the plasmon lies under 5 eV.", "At 633 nm, depending on the polarisation, it reflects 60% along a, 63% along b and 68% along c, a contrast of 8 points.", "The absorption of a small sphere of it in water has no strong, clear peak between 0.5 and 5 eV, but rises to 80 μm² per μm³ by 5 eV. The sphere's plasmon needs ε₁ near −3.5 and a small ε₂.", "From 0.3 eV, the lowest energy that is looked at, to 1.02 eV, ε₁ is negative for one polarisation and positive for another, and that is the widest of several such stretches. But to count as hyperbolic it has to be larger in size than ε₂ in both, and no such range is 0.05 eV wide. Within that stretch it comes nearest at 0.76 eV, where ε is −17 + 47i along a, 12 + 56i along b and −9.1 + 66i along c."]}, "run_times": {"this_property": ["r²SCAN+rVV10 single point with independent-particle optics (16 atoms, 120 k-points, 60-point k-mesh for the optics, 349 bands, k·p interpolation between the k-points): 70 s on 16 vCPUs (AMD EPYC)."]}}